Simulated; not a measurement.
{"property": "core-level binding energies and their shifts (XPS)", "surface": "bare β-Ga₂O₃(010)", "species": "MoF6 (molybdenum hexafluoride), after a reaction on the surface. It is split into F4Mo (bonded to the surface's Ga and O) and 2 × F (bonded to the surface's Ga). Within the adsorbate 2 Mo–F bonds opened. Within the slab 3 Ga–O bonds opened and 1 Ga–O bond formed.", "structure_from": "r²SCAN+rVV10 in our DFT code relaxed it, after a search with a learned potential. That search was for the whole adsorbate and met this product on the way, so other products may lie lower, and the barrier to it wasn't calculated. In that functional it lies at -5.08 eV from the clean slab and the free adsorbate.", "series": ["Core levels of the products of the adsorption of compounds of Mo on bare β-Ga₂O₃(010), changing the ligands", "Core levels of the products of the adsorption of the compounds MF6 on bare β-Ga₂O₃(010), changing the central atom M", "Core levels of the products of the adsorption of MoF6 on bare oxides, changing the oxide", "Core levels of the products of the adsorption of MoF6 on β-Ga₂O₃(010), changing how the surface is ended"], "slab": "The slab was cut from the bulk crystal, with 6 planes, of which the lowest 2 are held. Its back is bare and relaxed. Here its cell has 48 Ga, 72 O, Mo and 6 F in all, on 1.37 nm², which makes 0.73 of the added species per nm². The clean face is metastable, as a rearranged form of a slab of 120 atoms lies about 1.2 eV lower in r²SCAN+rVV10.", "definition": "A binding energy is the energy that takes one electron out of that atom's core shell, with the other electrons relaxed and the nuclei held, as in the main line of an X-ray photoelectron spectrum (XPS). It counts from the clean face's vacuum level, with the substrate's own lines held where they are on the clean face, as spectra are aligned in practice. A measured spectrum counts from the sample's Fermi level, and so lies several eV lower, so it's the distances between the lines here, the substrate's included, that compare with one. A shift is this line less the other, so that a positive one is a higher binding energy. Its initial-state part is the change in the depth of the shell's Kohn–Sham level without a hole, and its final-state part is the rest, which is negative where the hole is better screened. Satellites, multiplets and vibrations are left out.", "method": "Plane-wave PAW DFT in VASP 6.6.1, in r²SCAN, HSE06 and PBEsol, all on that one structure, with a cutoff of 450 eV, real-space projectors, Gaussian smearing of 0.05 eV, the Γ point, and the Coulomb kernel cut off across the vacuum. The PAW files are Ga_d, O, Mo_sv and F. Each energy is the difference of two self-consistent total energies, with and without the hole (ΔSCF). The hole is spherical and has no spin, and the rest of the core is frozen. The runs have no spin. The electron leaves the slab. Our own classical correction turns the thin slab, with a hole in every cell, into a thick solid with one hole. It treats the hole as a charge in a layered dielectric (after Komsa and Pasquarello, Phys. Rev. Lett. 110, 095505, 2013), whose permittivity is the slab's own answer to a field in r²SCAN. With a hole the bands' fillings are held, with few or no empty bands, so VASP's warnings of too few bands and of their order are expected. The energy is minimised until a step gains under 3 meV, or for at most 16 steps (twice, if those still gain over 30), in PBEsol from the ground state's orbitals, and then in each other functional from the last one's. That aims at the state which grows out of the ground state, though where the hole pulls an empty level down, electrons can drift into it. Charges are Bader's, from critic2, and count the hole's own. They're only a rough guide to a shift, since a hole makes its atom's basin swell, and the border between two atoms of one element moves easily. So a species' gain of Bader electrons overstates what the hole draws from the slab, most of all where its atom is bonded to the surface. A bond here is a distance within about 0.4 Å of the sum of two covalent radii.", "scale": "", "known_errors": "Our lab check was on OH, water and small molecules on oxides, half of them on TiO₂. r²SCAN missed 14 measured shifts between two lines of one element in one sample by 0.30 eV on average, or 11% of their mean size (HSE06 by 0.31 eV and PBEsol by 0.29 eV), and by 1.1 at most, and had the right sign in 14 of the 14 of 0.2 eV or more. It missed 4 distances between lines of unlike elements by 0.34 eV on average, or 0.16% (HSE06 by 0.26 eV and PBEsol by 0.53 eV), and by 0.5 at most. That met our own marks. It had no case like this one, with such a species on this sort of substrate, so these values' errors may be larger. A transition metal's own line in a compound is less sure: r²SCAN missed 6 measured shifts of Ti, Cr, Fe and Co between gases by 0.45 eV on average, or 18% (HSE06 by 0.30 eV). The scale of Mo and Ga is set in a metallic crystal, and carries over to other materials less well. On such scales r²SCAN's binding energies of gases were off from measurements by -0.1 to +0.1 eV for Sn, -1.2 to -0.3 eV for Ti, -1.1 to -0.3 eV for Cr, +0.3 to +0.4 eV for Fe and +0.2 to +0.9 eV for Co (at most 0.3%), and no other element was tested. A distance between such a line and another element's has that error too, and shifts between like compounds should be surer. On the molecules by which we chose the PAW files, r²SCAN's shifts differed on average from those of all-electron PySCF, whose whole core relaxes, by 0.17 eV for Mo (3%; 4 molecules; 0.04 eV in the final-state part alone), 0.03 eV for F (3%; 8 molecules; 0.01 eV in the final-state part alone), 0.04 eV for Ga (2%; 4 molecules; 0.29 eV in the final-state part alone) and 0.03 eV for O (2%; 8 molecules; 0.05 eV in the final-state part alone). In tests on a few insulators and semiconductors, a line moved by 0.03 eV on average and 0.16 at most with the holes twice as far apart, at the same coverage (21 holes, in PBEsol); by 0.03 eV on average and 0.10 at most with a thicker slab (9 holes, in PBEsol); by 0.01 eV on average and 0.08 at most with a finer k-mesh (15 holes, in PBEsol); by 0.03 eV on average and 0.13 at most with a cutoff of 600 eV and exact projectors (9 holes, in r²SCAN). Between our thin slabs of one compound, the distance of the substrate's own lines from each other varies by up to about 0.4 eV (0.7 in SrTiO₃). No shift of a surface species from a free molecule was checked against measurements, and such a one also has the error of the face's vacuum level. The lines are for this coverage, and include the field of the species in the other cells. In three PBEsol tests outside metals, a quarter of the coverage moved a line by 0.14 to 0.37 eV, or 14 to 27% of the species' change to the vacuum level. A line also depends on its structure: bonds 0.02 Å shorter moved one molecule's Hf 4f by 0.22 eV.", "not_calculated": "The lines of 2 further sorts of atom in or beside the species.", "substrate": {"about": "Its own lines are of a hole on one atom near the clean slab's middle, which is only 4 Å under its outermost atoms, moved by their initial-state shifts to the mean of that element's atoms there.", "binding_energy_eV": {"Ga 2p3/2": {"r²SCAN": 1123.11, "HSE06": 1123.21, "PBEsol": 1122.89}, "O 1s": {"r²SCAN": 536.34, "HSE06": 536.29, "PBEsol": 536.42}}, "standard_deviation_of_those_atoms'_levels_in_r²SCAN_eV": {"Ga": 0.11, "O": 0.21}, "electronic_permittivity_in_the_slab's_middle_in_r²SCAN": 4.0, "change_of_the_vacuum_level_from_the_clean_face's_in_r²SCAN_eV": 0.49}, "lines": [{"line": "Mo 3d5/2", "atom": "Mo1", "which_is": "Mo in F4Mo, bonded to 4 F, and to 2 O of the surface", "atoms_like_it_with_itself": 1, "bond_lengths_ang": {"F": [1.82, 1.83, 1.99, 2.15], "surface O": [1.75, 1.81]}, "height_over_the_clean_face's_outermost_heavy_atom_ang": 1.5, "binding_energy_eV": {"r²SCAN": null, "HSE06": null, "PBEsol": null}}, {"line": "F 1s", "atom": "F2", "which_is": "F, bonded to 2 Ga of the surface", "atoms_like_it_with_itself": 1, "bond_lengths_ang": {"surface Ga": [1.88, 1.91]}, "height_over_the_clean_face's_outermost_heavy_atom_ang": 1.0, "binding_energy_eV": {"r²SCAN": 691.26, "HSE06": 691.19, "PBEsol": 691.2}, "shifts": [{"from": "free MoF6's F bonded to Mo", "eV": {"r²SCAN": -1.88, "HSE06": -2.02, "PBEsol": -1.9}, "initial-state_part_in_r²SCAN_eV": -1.17, "final-state_part_in_r²SCAN_eV": -0.71}], "in_r²SCAN": {"bader_charge_without_and_with_the_hole_e": [-0.73, 0.0], "species'_gain_of_bader_electrons_with_the_hole": 0.21, "correction_for_the_hole's_images_already_included_eV": 2.27}}, {"line": "F 1s", "atom": "F3", "which_is": "F in F4Mo, bonded to Mo, and to Ga of the surface", "atoms_like_it_with_itself": 1, "bond_lengths_ang": {"Mo": [2.15], "surface Ga": [1.87]}, "height_over_the_clean_face's_outermost_heavy_atom_ang": 1.8, "binding_energy_eV": {"r²SCAN": 691.36, "HSE06": 691.4, "PBEsol": 691.28}, "shifts": [{"from": "free MoF6's F bonded to Mo", "eV": {"r²SCAN": -1.79, "HSE06": -1.81, "PBEsol": -1.82}, "initial-state_part_in_r²SCAN_eV": -0.95, "final-state_part_in_r²SCAN_eV": -0.84}], "in_r²SCAN": {"bader_charge_without_and_with_the_hole_e": [-0.7, 0.0], "species'_gain_of_bader_electrons_with_the_hole": 0.34, "correction_for_the_hole's_images_already_included_eV": 2.37}}, {"line": "F 1s", "atom": "F4", "which_is": "F in F4Mo, bonded to Mo, and to Ga of the surface", "atoms_like_it_with_itself": 1, "bond_lengths_ang": {"Mo": [1.99], "surface Ga": [1.94]}, "height_over_the_clean_face's_outermost_heavy_atom_ang": 1.2, "doubt": "Its energy was slow to settle, probably as electrons drifted into a level that the hole pulls down. So every functional's value may include some or all of that transfer, and a measured line may be split, or lie higher. ", "binding_energy_eV": {"r²SCAN": 691.73, "HSE06": 691.79, "PBEsol": 691.64}, "shifts": [{"from": "free MoF6's F bonded to Mo", "eV": {"r²SCAN": -1.41, "HSE06": -1.42, "PBEsol": -1.45}, "initial-state_part_in_r²SCAN_eV": -0.31, "final-state_part_in_r²SCAN_eV": -1.1}], "in_r²SCAN": {"bader_charge_without_and_with_the_hole_e": [-0.68, -0.01], "species'_gain_of_bader_electrons_with_the_hole": 0.35, "correction_for_the_hole's_images_already_included_eV": 2.3}}, {"line": "F 1s", "atom": "F5", "which_is": "F, bonded to Ga of the surface", "atoms_like_it_with_itself": 1, "bond_lengths_ang": {"surface Ga": [1.76]}, "height_over_the_clean_face's_outermost_heavy_atom_ang": 1.5, "binding_energy_eV": {"r²SCAN": 689.51, "HSE06": 689.45, "PBEsol": 689.53}, "shifts": [{"from": "free MoF6's F bonded to Mo", "eV": {"r²SCAN": -3.63, "HSE06": -3.76, "PBEsol": -3.57}, "initial-state_part_in_r²SCAN_eV": -3.11, "final-state_part_in_r²SCAN_eV": -0.52}], "in_r²SCAN": {"bader_charge_without_and_with_the_hole_e": [-0.74, 0.02], "species'_gain_of_bader_electrons_with_the_hole": 0.22, "correction_for_the_hole's_images_already_included_eV": 2.34}}, {"line": "F 1s", "atom": "F6", "which_is": "F in F4Mo, bonded to Mo", "atoms_like_it_with_itself": 1, "bond_lengths_ang": {"Mo": [1.83]}, "height_over_the_clean_face's_outermost_heavy_atom_ang": 3.2, "doubt": "Its energy was slow to settle, probably as electrons drifted into a level that the hole pulls down. So every functional's value may include some or all of that transfer, and a measured line may be split, or lie higher. ", "binding_energy_eV": {"r²SCAN": 690.89, "HSE06": 691.08, "PBEsol": 690.89}, "shifts": [{"from": "free MoF6's F bonded to Mo", "eV": {"r²SCAN": -2.26, "HSE06": -2.13, "PBEsol": -2.2}, "initial-state_part_in_r²SCAN_eV": -0.46, "final-state_part_in_r²SCAN_eV": -1.8}], "in_r²SCAN": {"bader_charge_without_and_with_the_hole_e": [-0.53, 0.06], "species'_gain_of_bader_electrons_with_the_hole": 0.58, "correction_for_the_hole's_images_already_included_eV": 2.44}}, {"line": "F 1s", "atom": "F7", "which_is": "F in F4Mo, bonded to Mo", "atoms_like_it_with_itself": 1, "bond_lengths_ang": {"Mo": [1.82]}, "height_over_the_clean_face's_outermost_heavy_atom_ang": 2.0, "doubt": "Its energy was slow to settle, probably as electrons drifted into a level that the hole pulls down. So every functional's value may include some or all of that transfer, and a measured line may be split, or lie higher. ", "binding_energy_eV": {"r²SCAN": 691.48, "HSE06": 691.66, "PBEsol": 691.45}, "shifts": [{"from": "free MoF6's F bonded to Mo", "eV": {"r²SCAN": -1.66, "HSE06": -1.55, "PBEsol": -1.64}, "initial-state_part_in_r²SCAN_eV": 0.05, "final-state_part_in_r²SCAN_eV": -1.71}], "in_r²SCAN": {"bader_charge_without_and_with_the_hole_e": [-0.54, 0.06], "species'_gain_of_bader_electrons_with_the_hole": 0.48, "correction_for_the_hole's_images_already_included_eV": 2.34}}, {"line": "Ga 2p3/2", "atom": "Ga8", "which_is": "surface Ga bonded to 3 O, and to 2 F of the species", "atoms_like_it_with_itself": 1, "bond_lengths_ang": {"O": [1.79, 1.85, 2.26], "species F": [1.87, 1.91]}, "height_over_the_clean_face's_outermost_heavy_atom_ang": 0.1, "binding_energy_eV": {"r²SCAN": 1124.08, "HSE06": 1124.25, "PBEsol": 1123.81}, "shifts": [{"from": "the substrate's own line", "eV": {"r²SCAN": 0.97, "HSE06": 1.04, "PBEsol": 0.91}, "initial-state_part_in_r²SCAN_eV": 0.65, "final-state_part_in_r²SCAN_eV": 0.32}], "in_r²SCAN": {"bader_charge_without_and_with_the_hole_e": [2.0, 2.4], "correction_for_the_hole's_images_already_included_eV": 2.21}}, {"line": "O 1s", "atom": "O9", "which_is": "surface O bonded to 2 Ga, and to Mo of the species", "atoms_like_it_with_itself": 1, "bond_lengths_ang": {"Ga": [1.97, 2.26], "species Mo": [1.81]}, "height_over_the_clean_face's_outermost_heavy_atom_ang": -0.2, "rerun": "So r²SCAN and HSE06 were run again from r²SCAN's own ground state, which stops sooner, with less of that transfer, and those are the values here. Where a transfer is real, the first value may be the better one. PBEsol's correction for the images takes the new dipole too. At first r²SCAN gave 537.50 eV.", "doubt": "Its energy was slow to settle, probably as electrons drifted into a level that the hole pulls down. So every functional's value may include some or all of that transfer, and a measured line may be split, or lie higher. ", "binding_energy_eV": {"r²SCAN": 537.71, "HSE06": 537.84, "PBEsol": 537.68}, "shifts": [{"from": "the substrate's own line", "eV": {"r²SCAN": 1.37, "HSE06": 1.55, "PBEsol": 1.25}, "initial-state_part_in_r²SCAN_eV": 1.81, "final-state_part_in_r²SCAN_eV": -0.44}], "in_r²SCAN": {"bader_charge_without_and_with_the_hole_e": [-1.05, -0.7], "correction_for_the_hole's_images_already_included_eV": 2.26}}, {"line": "Ga 2p3/2", "atom": "Ga10", "which_is": "surface Ga bonded to 3 O, and to F of the species", "atoms_like_it_with_itself": 1, "bond_lengths_ang": {"O": [1.76, 1.9, 1.94], "species F": [1.76]}, "height_over_the_clean_face's_outermost_heavy_atom_ang": 0.1, "binding_energy_eV": {"r²SCAN": 1122.62, "HSE06": 1122.71, "PBEsol": 1122.44}, "shifts": [{"from": "the substrate's own line", "eV": {"r²SCAN": -0.49, "HSE06": -0.5, "PBEsol": -0.46}, "initial-state_part_in_r²SCAN_eV": -0.78, "final-state_part_in_r²SCAN_eV": 0.29}], "in_r²SCAN": {"bader_charge_without_and_with_the_hole_e": [1.91, 2.31], "correction_for_the_hole's_images_already_included_eV": 2.19}}, {"line": "Ga 2p3/2", "atom": "Ga11", "which_is": "surface Ga bonded to 3 O, and to F of the species", "atoms_like_it_with_itself": 2, "bond_lengths_ang": {"O": [1.75, 1.83, 1.88], "species F": [1.94]}, "height_over_the_clean_face's_outermost_heavy_atom_ang": -0.2, "binding_energy_eV": {"r²SCAN": 1123.36, "HSE06": 1123.48, "PBEsol": 1123.17}, "shifts": [{"from": "the substrate's own line", "eV": {"r²SCAN": 0.25, "HSE06": 0.26, "PBEsol": 0.27}, "initial-state_part_in_r²SCAN_eV": 0.11, "final-state_part_in_r²SCAN_eV": 0.14}], "in_r²SCAN": {"bader_charge_without_and_with_the_hole_e": [1.92, 2.32], "range_of_the_like_atoms'_initial-state_shifts_from_this_one_eV": [0.0, 0.14], "correction_for_the_hole's_images_already_included_eV": 2.16}}, {"line": "O 1s", "atom": "O12", "which_is": "surface O bonded to Ga, and to Mo of the species", "atoms_like_it_with_itself": 1, "bond_lengths_ang": {"Ga": [1.96], "species Mo": [1.75]}, "height_over_the_clean_face's_outermost_heavy_atom_ang": 1.0, "doubt": "Its energy was slow to settle, probably as electrons drifted into a level that the hole pulls down. So every functional's value may include some or all of that transfer, and a measured line may be split, or lie higher. ", "binding_energy_eV": {"r²SCAN": 538.16, "HSE06": 538.42, "PBEsol": 538.21}, "shifts": [{"from": "the substrate's own line", "eV": {"r²SCAN": 1.81, "HSE06": 2.13, "PBEsol": 1.78}, "initial-state_part_in_r²SCAN_eV": 2.58, "final-state_part_in_r²SCAN_eV": -0.77}], "in_r²SCAN": {"bader_charge_without_and_with_the_hole_e": [-0.93, -0.63], "correction_for_the_hole's_images_already_included_eV": 2.22}}], "agreement_of_the_functionals": {"shifts_whose_sign_they_agree_on": 11, "shifts_whose_sign_they_disagree_on": 0, "their_mean_span": "0.13 eV, or 8% of the shifts' mean size"}, "clean_face's_top_atoms'_binding_energies_in_r²SCAN_eV": ["O bonded to 2 Ga, 0.0 Å deep: 535.48", "Ga bonded to 3 O, 0.4 Å deep: 1123.61", "O bonded to 3 Ga, 0.0 Å deep: 536.66", "Ga bonded to 4 O, 0.4 Å deep: 1123.31", "Ga bonded to 6 O, 1.5 Å deep: 1123.10", "O bonded to 4 Ga, 1.7 Å deep: 536.50", "Ga bonded to 4 O, 1.5 Å deep: 1122.93", "O bonded to 3 Ga, 1.7 Å deep: 536.18"], "structure": {"about": "In Å, with z along the outward normal. The atoms with lines are numbered, and the rest of the species and the slab's nearest atoms follow.", "cell_ang": [[11.595, 0.0, 0.0], [-2.913, 11.854, 0.0], [0.0, 0.0, 22.0]], "atoms": ["Mo1 0.00 0.00 0.00", "F2 4.13 2.14 -0.51", "F3 1.86 1.04 0.28", "F4 -0.55 1.89 -0.30", "F5 -2.97 1.61 -0.04", "F6 -0.27 0.52 1.74", "F7 0.99 -1.43 0.54", "Ga8 2.75 1.13 -1.36", "O9 0.74 0.14 -1.64", "Ga10 -4.08 1.67 -1.40", "Ga11 -0.59 3.27 -1.66", "O12 -1.43 -0.87 -0.50", "O 0.94 4.12 -1.54", "O -5.01 0.19 -1.62", "O 3.85 -0.26 -1.59", "O -2.09 4.31 -1.58", "O 2.39 2.06 -2.92", "O -0.58 2.07 -3.10", "Ga 5.03 3.28 -1.70", "O -3.24 2.08 -3.05", "O -4.78 3.48 -1.47", "Ga -1.98 -2.21 -1.82", "Ga -0.31 0.21 -3.31", "O 3.68 4.47 -1.60", "O -0.58 -1.71 -3.04", "O 5.07 2.12 -3.16", "Ga -3.57 3.95 -3.00", "Ga -0.54 3.12 -4.67", "O 0.89 0.17 -4.68", "Ga -6.18 0.17 -3.01", "Ga 2.14 4.04 -2.92", "O 2.43 -1.90 -3.27", "Ga -1.94 6.15 -1.91", "Ga 2.48 1.13 -4.57", "O -0.64 6.07 -3.27", "O -1.94 -3.93 -1.47"]}, "run_times": ["the ground state of a slab in VASP, in PBEsol and then r²SCAN and then HSE06, with its answer to a field (127 atoms): 3,497 s on 16 vCPUs (AMD EPYC).", "a core hole of a slab in VASP, in PBEsol and then r²SCAN and then HSE06, 12 runs (127 atoms): 2,270 to 4,266 s each on 16 vCPUs (AMD EPYC, Intel Xeon).", "a core hole of a slab in VASP, in r²SCAN and then HSE06, 2 runs (127 atoms): 3,032 to 4,322 s each on 16 vCPUs (AMD EPYC)."]}